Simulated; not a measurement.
{"formula": "Na5CoO2(CO3)", "space_group": "P2", "property": "Bader charges", "method": {"name": "r²SCAN+U (U = 2.3 eV on Co), with Bader's analysis of the density", "program": "our DFT code", "known_error": "In our tests on over 100 crystals, our DFT code's and VASP's mean charges of an element differed by 0.01 e in the median, and by about 0.3 e at most, in perchlorates, where our DFT code's match a calculation with all the electrons."}, "notes": ["A Bader charge is not an oxidation state: in a salt it's usually smaller, and in an alloy it also counts how the atoms share the space.", "Our own script averages the atoms' charges, and gives any maximum of the density on a bond between two like atoms of a non-metal or metalloid to those atoms.", "The remaining notes are on the crystal's structure and ground state.", "In our tests on oxides, the gap in r²SCAN with a U missed measured ones by 0.5 eV on average, and was about as often too wide as too narrow.", "r²SCAN+U can choose the wrong magnetic order, or give one to a crystal that really has none.", "With a U, an order of the d orbitals can distort a crystal far more than it really does."], "caution": "The crystal's structure or ground state is in some doubt; see the notes after the results.", "structure": {"cell": {"a": 4.495, "b": 4.768, "c": 8.398, "beta": 94.12}, "sites": [["Na", "1a", 0, 0, 0], ["Na", "2e", 0.0072, 0.5384, 0.7275], ["Na", "2e", 0.4782, 0.0298, 0.2501], ["Co", "1b", 0, 0.0419, 0.5], ["C", "1c", 0.5, 0.4876, 0], ["O", "1c", 0.5, 0.2184, 0], ["O", "2e", 0.0199, 0.0425, 0.7123], ["O", "2e", 0.3653, 0.6216, 0.1074]], "relaxed_in": "r²SCAN+U (U = 2.3 eV on Co)", "starting_structure": "a calculated one from the Materials Project"}, "values": {"mean_charges_e": {"Na": 0.87, "Co": 0.3, "C": 2.32, "O": -1.39}, "mean_basin_volumes_Å3": {"Na": 9.6, "Co": 35.1, "C": 3.5, "O": 18.3}}, "ground_state": {"method": "r²SCAN+U", "program": "our DFT code", "energy_above_hull_meV_per_atom": 37, "magnetic_order": "antiferromagnetic"}, "notes_on_the_results": {"notes": ["The remaining notes are on the crystal's structure and ground state.", "The crystal's relaxation began in space group Pmm2 with 12 atoms in the primitive cell, and didn't keep that symmetry.", "The lowest calculated mixture of competing phases rests on the fitted energy of Co, with which that metal's compounds are usually off by 0.1 eV for each of its atoms, and seldom by over 0.3. Alloys and other metal-rich compounds of Co are left out in r²SCAN+U, and one of them might lower the mixture."]}, "run_times": {"this_property": ["Our DFT code, r²SCAN+U single point with Bader charges (24 atoms, 100 k-points, spin-polarised): 57 s on 16 vCPUs (Intel Xeon)."]}}